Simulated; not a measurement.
{"formula": "Zn2GeO4", "space_group": "R-3", "property": "Seebeck coefficient against doping and temperature", "of": {"carriers": "holes"}, "method": {"name": "Boltzmann equation at a constant relaxation time, on r²SCAN's bands with spin–orbit coupling", "program": "The DFT code and BoltzTraP2 26.3.1", "known_error": "In our only tests with gaps over 1 eV in r²SCAN, on three oxides and TiCoSb, whose gaps reach 2.2 eV, it fell short of all 14 measured coefficients, typically by a third."}, "notes": ["BoltzTraP2 interpolated the bands from 60 k-points that symmetry leaves distinct, and misses further points near the edges by about 4 meV.", "Each mass is that of one parabolic band with as many holes and the same conductivity or Seebeck coefficient.", "The values without an axis are for grains of all orientations side by side.", "While one sign of carrier conducts, the coefficient depends on how the relaxation time changes with energy, and not on its length. The second set of values has scattering in proportion to the density of states, which in doped crystals missed measurements by more, nearly always falling short, and sometimes had the wrong sign.", "Doping only moves the Fermi level in the static crystal's bands, which is crude at 10²¹ per cm³. Phonon drag and polarons are left out, and whether the crystal can be so doped or so heated isn't calculated.", "The remaining notes are on the crystal's structure and ground state.", "A real form can lie above another if it is made at high pressure or temperature. DFT can also misrank two forms, as r²SCAN puts rutile above anatase, and hcp Co above bcc.", "The gap in r²SCAN is typically 20 to 30% too narrow, by our tests."], "caution": "Some of these results are doubtful; see the notes after them.", "values": {"net_doping_per_cm3": [1e+18, 1e+19, 1e+20, 1e+21], "seebeck_coefficient_microvolt_per_K": {"300 K": [765, 567, 369, 176], "600 K": [824, 626, 427, 229], "900 K": [850, 652, 454, 254]}, "seebeck_coefficient_with_scattering_by_density_of_states_microvolt_per_K": {"300 K": [684, 486, 291, 123], "600 K": [789, 591, 393, 202], "900 K": [832, 634, 436, 239]}, "seebeck_coefficient_by_axis_microvolt_per_K": {"a": {"300 K": [796, 598, 405, 242], "600 K": [886, 688, 490, 292], "900 K": [898, 700, 501, 301]}, "c": {"300 K": [759, 561, 362, 163], "600 K": [802, 604, 405, 204], "900 K": [826, 627, 429, 228]}}, "conductivity_over_relaxation_time_1e18_per_ohm_m_s": {"300 K": [0.0048, 0.048, 0.48, 4.3], "600 K": [0.0031, 0.031, 0.3, 2.8], "900 K": [0.0022, 0.022, 0.22, 2.1]}, "conductivity_over_relaxation_time_by_axis_1e18_per_ohm_m_s": {"a": {"300 K": [0.0012, 0.012, 0.12, 1.1], "600 K": [0.0012, 0.012, 0.12, 1.2], "900 K": [0.0011, 0.011, 0.11, 1.1]}, "c": {"300 K": [0.012, 0.12, 1.2, 11], "600 K": [0.0068, 0.068, 0.67, 6.1], "900 K": [0.0044, 0.044, 0.44, 4.1]}}, "fermi_level_below_the_valence_band_top_eV": {"300 K": [-0.17, -0.11, -0.05, 0.02], "600 K": [-0.4, -0.28, -0.16, -0.03], "900 K": [-0.64, -0.46, -0.28, -0.1]}, "conductivity_mass_in_electron_masses": {"300 K": [5.8, 5.9, 5.9, 6.6], "600 K": [9.2, 9.2, 9.3, 9.9], "900 K": [13, 13, 13, 13]}, "seebeck_mass_in_electron_masses": {"300 K": [8.2, 8.2, 8.2, 7.8], "600 K": [6.5, 6.5, 6.4, 6.2], "900 K": [5.3, 5.3, 5.3, 5.1]}, "highest_power_factor_over_relaxation_time_1e10_W_per_m_K2_s": {"300 K": 13, "600 K": 15, "900 K": 14}, "doping_at_that_power_factor_per_cm3": {"300 K": 9e+20, "600 K": 1e+21, "900 K": 1e+21}, "seebeck_coefficient_at_that_power_factor_microvolt_per_K": {"300 K": 182, "600 K": 229, "900 K": 254}, "gap_of_these_bands_eV": 2.73}, "structure": {"cell": {"a": 14.249, "c": 9.516}, "sites": [["Zn", "18f", 0.0215, 0.2117, 0.0843], ["Zn", "18f", 0.0243, 0.2152, 0.4172], ["Ge", "18f", 0.0196, 0.2143, 0.7498], ["O", "18f", 0.0027, 0.3279, 0.7485], ["O", "18f", 0.0842, 0.2088, 0.9037], ["O", "18f", 0.0877, 0.2106, 0.5976], ["O", "18f", 0.1015, 0.2142, 0.2501]], "relaxed_in": "r²SCAN", "starting_structure": "a measured one from the Crystallography Open Database"}, "ground_state": {"method": "r²SCAN", "program": "dft", "energy_above_hull_meV_per_atom": 8, "magnetic_order": "none"}, "notes_on_the_results": {"notes": ["The holes are so heavy that they may hop rather than move in bands, which the calculation assumes.", "The bands have a gap of 2.73 eV, against a gap of 2.73 eV without spin–orbit coupling.", "Within 0.3 eV of their top, the valence bands have maxima at Γ (one valley), at Γ (one valley, 0.03 eV lower), at Γ (one valley, shared by 2 bands, 0.06 eV lower), at Γ (one valley, shared by 2 bands, 0.11 eV lower) and further off at other points. Valleys with a barrier of under 15 meV between them count as one.", "The highest power factor is sought among the dopings of 10¹⁷ to 10²¹ per cm³ that give the coefficient the carriers' own sign, and leave the Fermi level within 0.5 eV of the gap. At 600 and 900 K it is still rising at one of those limits.", "The remaining notes are on the crystal's structure and ground state.", "The crystal lies 8 meV per atom above another structure of this formula, one from Alexandria in space group P4_122."]}, "run_times": {"this_property": ["r²SCAN+SOC single point with band energies, 3 runs (42 atoms, 3×3×3 k-mesh): from 43 s (bands at 16 k-points) to 74 s (bands at 45 k-points) on 16 vCPUs (AMD EPYC), summing to 3.0 min.", "BoltzTraP2, band interpolation and Boltzmann transport (42 atoms, 28 bands, 60 irreducible k-points): 8 s on 4 vCPUs (AMD EPYC).", "BoltzTraP2, band interpolation and search for valleys (42 atoms, 28 bands, 60 irreducible k-points): 2 s on 4 vCPUs (AMD EPYC).", "Together these used 48 vCPU-minutes."]}}